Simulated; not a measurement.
{"formula": "WO(P2O7)", "space_group": "P2_1/c", "property": "orbital make-up of the electronic states", "method": {"name": "r²SCAN, with Löwdin's projections of the states", "program": "our DFT code", "known_error": "In our tests on 61 crystals, our DFT code and VASP agreed within 0.05 eV on a centre and 1 point on a share nine times in ten, but another choice of orbitals often changes a share by 10 to 60% of itself, and typically moves a centre by 0.1 eV, or by 0.3 for an early metal's d and 0.7 for a metal's p."}, "notes": ["Our DFT code projects the states on free atoms' orbitals, made orthogonal by Löwdin's method, and our own script averages over energy, so counts and shares are approximate.", "A shell's centre is the mean energy of the middle 80% of its filled states, over all its element's atoms, and its marks are the means around their 10% and 90% points. Its count includes its share of the bonds, so a formally empty shell has one too.", "What a shell has below the lowest energy that is counted, as in the 2s bands of N, O and F, is left out, so its count can be short.", "Energies are from the valence-band top, and states are counted down to −12 eV. A shell may have gaps between its marks, so its centre is a mean and needn't be a level. Weight in a distant band can pull a mark far out, and the centre too.", "The shares of the highest filled and the lowest empty state are means over any states that are degenerate with them. Those within 0.3 eV can differ, since a flatter band nearby can outweigh that state.", "The rest of the states lies in shells that aren't named, such as most elements' outer s, or in no orbital, as between the atoms. Most metals' empty p shells aren't projected on, so their neighbours' counts and shares take in part of that weight.", "These states are calculated without spin–orbit coupling, which would split W 5d.", "The remaining notes are on the crystal's structure and ground state.", "The gap in r²SCAN is typically 20 to 30% too narrow, by our tests."], "caution": "The crystal's structure or ground state is in some doubt; see the notes after the results.", "structure": {"cell": {"a": 4.862, "b": 12.876, "c": 11.046, "beta": 110.62}, "sites": [["W", "4e", 0.0946, 0.0632, 0.2831], ["P", "4e", 0.3181, 0.0948, 0.6163], ["P", "4e", 0.3919, 0.7394, 0.2068], ["O", "4e", 0.0961, 0.0436, 0.1336], ["O", "4e", 0.1097, 0.0963, 0.4801], ["O", "4e", 0.1921, 0.0415, 0.7107], ["O", "4e", 0.2295, 0.6834, 0.6132], ["O", "4e", 0.2065, 0.6664, 0.2621], ["O", "4e", 0.4052, 0.165, 0.3349], ["O", "4e", 0.3808, 0.2112, 0.6612], ["O", "4e", 0.3878, 0.5436, 0.8697]], "relaxed_in": "r²SCAN", "starting_structure": "a calculated one from the Materials Project"}, "values": {"filled_shells": {"W 5d": {"electrons_per_atom": 3.1, "centre_eV": -4.63, "lower_mark_eV": -8.1, "upper_mark_eV": -2.2}, "P 3p": {"electrons_per_atom": 1.1, "centre_eV": -5.57, "lower_mark_eV": -9.1, "upper_mark_eV": -1.4}, "O 2p": {"electrons_per_atom": 4.9, "centre_eV": -3.09, "lower_mark_eV": -7.3, "upper_mark_eV": -0.6}}, "shares_within_0.3_eV_of_the_valence_band_top_percent": {"O 2p": 93, "P 3p": 4, "W 5d": 1, "the rest": 3}, "shares_within_0.3_eV_of_the_conduction_band_bottom_percent": {"W 5d": 67, "O 2p": 25, "P 3p": 3, "the rest": 4}, "shares_of_the_highest_filled_state_percent": {"O 2p": 95, "P 3p": 3, "the rest": 2}, "shares_of_the_lowest_empty_state_percent": {"W 5d": 68, "O 2p": 23, "P 3p": 4, "the rest": 5}}, "ground_state": {"method": "r²SCAN", "program": "our DFT code", "energy_above_hull_meV_per_atom": 23, "magnetic_order": "none"}, "notes_on_the_results": {"notes": ["The remaining notes are on the crystal's structure and ground state.", "The crystal's relaxation moved far from the starting structure.", "The crystal lies 23 meV per atom above another structure of this formula, one from the Materials Project in space group C2/m."]}, "run_times": {"this_property": ["Our DFT code, r²SCAN single point with density of states (44 atoms, 45 k-points, 360-point k-mesh for the density of states): 93 s on 16 vCPUs (AMD EPYC)."]}}